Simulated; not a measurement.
{"material": "YRh₂ on GaN(10-10)", "family": "contacts to nitride semiconductors", "design": {"semiconductor": "GaN", "face": "(10-10)", "contact": "YRh2"}, "name": "YRh₂ on GaN(10-10)", "semiconductor": "GaN", "semiconductor_face": "(10-10)", "contact": "YRh2", "contact_structure": "relaxed from COD 1537870", "contact_space_group": "Fd-3m", "spin": "none, so any magnetic order is left out", "terminating_element": null, "segregated_element": null, "method": "Periodic cells of alternating semiconductor and contact, each with two interfaces and its own orientation of the contact, which takes the strain. The learned potential PET-MAD chose each cell's endings and arrangement. Our DFT code then relaxed all but the semiconductor's middle in r²SCAN (PAW, 480 eV). A barrier joins r²SCAN's Fermi level to the bulk's HSE06 band edges through the electrostatic potential in that middle, with spin–orbit coupling in the valence edge. It and the interface energy are means of the cell's two interfaces. The interface energy is against the bulk semiconductor and the strained contact, whose strain energy is the learned potential's, at the chemical potentials given, which are in the middle of any range that is left free, and against the pure element for any added atoms. That with no reservoir has each cell at the potentials that favour it least, of those that the two crystals allow. A relaxation has settled once its forces are under 0.12 eV/Å and the next step promises under 0.03 eV, or once they are under 0.35 eV/Å and two steps have gained under 0.03 eV.", "check_against_measurements": {"summary": "This method failed its comparison with measurements on such contacts. Against published electron barriers of 13 contacts on GaN and AlN, it was 1.16 eV off (root mean square), though studies of n-type and p-type layers differ by more than that among themselves. Within one study, the difference between two contacts was 1.00 eV off, which is worse than the 0.42 eV of predicting none. AlGaN₂, BN, most compounds and interface energies are unchecked. That comparison came before the search was made to favour stoichiometric faces, and a rerun of most of its cases was still worse than predicting none. The calculated gaps of GaN and AlN are 3.15 and 5.61 eV, against a measured 3.43 (Liu et al., MRS Proceedings) and 6.02 (Physical Review B 82, 075208, 2010). So these values are this method's, and aren't known to be a real contact's.", "properties": {}}, "notes": ["with one cell, the barrier is that of the arrangement found, and another search could give a different one", "every interface is clean and at 0 K; the search lets the outer 3 to 4 Å of each crystal mix, which for a reactive metal can take up most or all of the contact, as that may be only 11 Å thick", "the search is short and can miss the lowest arrangement, and the barriers have no image lowering or band bending", "the k-mesh is shifted to leave out the zone's centre, so states at a band's very edge aren't sampled; a negative barrier means that the Fermi level lies in the band, and its size is rough", "VASP supplied the band edges' small steps from the k-mesh to the true extrema, and the spin–orbit shift", "in choosing the cells, any more or less N than a stoichiometric face has was priced at whichever end of the semiconductor's range of chemical potentials favours it least"], "electron_barrier_eV": 1.44, "hole_barrier_eV": 1.71, "hse06_band_gap_eV": 3.15, "interface_energy_J_per_m2": 0.9, "interface_energy_with_no_reservoir_J_per_m2": 1.58, "values_are": "means over the cells", "cells_without_a_result": 0, "barrier_standard_error_eV": 0.27, "barrier_standard_error_is": "from the 0.27 eV by which such a contact's cells usually scatter", "chemical_potentials_against_the_elements_eV": {"Ga": -0.65, "N": -0.65, "Y": -1.18, "Rh": -0.59}, "cells": [{"contact_face": "(111)", "contact_strains_percent": [4.2, -2.0], "area_angstrom2": 49.7, "formula": "Ga46N47Rh26Y16", "electron_barrier_eV": 1.44, "hole_barrier_eV": 1.71, "interface_energy_J_per_m2": 0.9, "rough_electron_barriers_at_the_semiconductors_upper_and_lower_faces_from_the_field_in_its_middle_eV": [1.34, 1.54], "k_mesh": [6, 4, 1], "largest_force_eV_per_angstrom": 0.11, "relaxation_settled": true, "thickest_mixed_layer_angstrom": 0.0, "contact_atoms": 42, "contact_atoms_over_3.6_angstrom_from_the_semiconductors": 30, "structure_from_the_learned_potential": {"lattice_angstrom": [[0.0, 5.194, 0.0], [-9.565, 0.0, 0.0], [-3.81, 0.163, 37.61]], "species": ["Rh", "Rh", "Rh", "Rh", "Rh", "Rh", "Y", "Y", "Rh", "Y", "Rh", "Y", "N", "Ga", "Ga", "N", "Ga", "Ga", "Ga", "N", "N", "N", "N", "Ga", "N", "N", "Ga", "Ga", "Ga", "Ga", "N", "N", "Ga", "N", "Ga", "N", "Ga", "N", "Ga", "N", "Ga", "N", "Ga", "N", "Ga", "N", "Ga", "N", "Ga", "N", "Ga", "N", "Ga", "N", "Ga", "N", "Ga", "N", "Ga", "N", "Ga", "N", "Ga", "N", "Ga", "N", "Ga", "N", "Ga", "N", "Ga", "N", "Ga", "N", "Ga", "N", "Ga", "N", "Ga", "N", "Ga", "N", "N", "Ga", "Ga", "Ga", "N", "N", "N", "Ga", "N", "Ga", "Ga", "N", "N", "Ga", "N", "Ga", "N", "Ga", "Ga", "N", "N", "Ga", "N", "Y", "Y", "Rh", "Rh", "Y", "Y", "Rh", "Rh", "Rh", "Rh", "Rh", "Rh", "Y", "Y", "Rh", "Rh", "Y", "Y", "Rh", "Rh", "Rh", "Rh", "Rh", "Rh", "Y", "Y", "Rh", "Rh", "Y", "Y"], "cartesian_positions_angstrom": [[-1.301, 1.615, -14.57], [-1.305, 4.225, -14.532], [-6.133, 4.205, -14.367], [-6.118, 1.639, -14.366], [-3.781, 2.926, -14.412], [-8.488, 0.304, -14.305], [-4.02, 0.305, -12.938], [-8.252, 2.852, -12.741], [-0.746, 0.333, -12.413], [-2.086, 2.896, -12.008], [-4.94, 3.144, -11.531], [-7.97, 0.167, -10.509], [-7.975, 2.972, -10.422], [-1.589, 5.229, -10.072], [-4.764, 5.103, -10.021], [-1.619, 3.287, -9.902], [-6.324, 2.625, -9.35], [-3.278, 2.599, -9.208], [-9.556, 2.604, -9.196], [-3.206, 0.646, -9.158], [-6.27, 0.684, -9.149], [-0.034, 0.672, -9.109], [-6.374, 3.244, -7.45], [-6.372, 5.203, -7.344], [-3.232, 3.234, -7.359], [-9.536, 3.243, -7.351], [-9.561, 5.194, -7.323], [-3.19, 5.19, -7.316], [-1.594, 2.597, -6.46], [-7.952, 2.6, -6.455], [-7.957, 0.644, -6.425], [-1.599, 0.638, -6.418], [-4.81, 2.592, -6.445], [-4.788, 0.638, -6.414], [-4.783, -0.002, -4.586], [-4.79, 3.236, -4.607], [-1.595, -0.001, -4.587], [-1.596, 3.236, -4.613], [-7.968, 0.001, -4.592], [-7.964, 3.237, -4.611], [-6.377, 2.599, -3.682], [-6.377, 0.642, -3.682], [-3.188, 2.599, -3.682], [-3.188, 0.642, -3.682], [0.0, 2.599, -3.682], [0.0, 0.642, -3.682], [-3.188, 0.002, -1.841], [-3.188, 3.239, -1.841], [0.0, 0.002, -1.841], [0.0, 3.239, -1.841], [-6.377, 0.002, -1.841], [-6.377, 3.239, -1.841], [-4.783, 2.599, -0.92], [-4.783, 0.642, -0.92], [-1.594, 2.599, -0.92], [-1.594, 0.642, -0.92], [-7.971, 2.599, -0.92], [-7.971, 0.642, -0.92], [-1.594, 0.002, 0.92], [-1.594, 3.239, 0.92], [-7.971, 0.002, 0.92], [-7.971, 3.239, 0.92], [-4.783, 0.002, 0.92], [-4.783, 3.239, 0.92], [-3.188, 2.599, 1.841], [-3.188, 0.642, 1.841], [0.0, 2.599, 1.841], [0.0, 0.642, 1.841], [-6.377, 2.599, 1.841], [-6.377, 0.642, 1.841], [0.0, 0.002, 3.682], [0.0, 3.239, 3.682], [-6.377, 0.002, 3.682], [-6.377, 3.239, 3.682], [-3.188, 0.002, 3.682], [-3.188, 3.239, 3.682], [-1.597, 2.6, 4.594], [-1.599, 0.643, 4.604], [-7.967, 2.599, 4.583], [-7.973, 0.644, 4.599], [-4.782, 2.599, 4.599], [-4.777, 0.641, 4.608], [-7.962, 3.25, 6.41], [-7.979, 5.206, 6.44], [-1.605, 5.203, 6.444], [-4.761, 5.196, 6.449], [-1.606, 3.246, 6.431], [-4.781, 3.236, 6.444], [-6.362, 0.645, 7.339], [-9.556, 2.61, 7.313], [-0.024, 0.661, 7.352], [-6.392, 2.6, 7.337], [-3.182, 2.6, 7.361], [-3.177, 0.641, 7.423], [-9.486, 3.308, 9.079], [-6.383, 5.207, 9.174], [-3.264, 3.254, 9.198], [-0.002, 5.24, 9.206], [-6.393, 3.263, 9.222], [-3.17, 5.193, 9.29], [-4.811, 2.514, 9.955], [-7.956, 0.717, 9.976], [-4.802, 0.628, 10.118], [-8.0, 2.678, 10.17], [-1.585, 0.397, 10.409], [-1.478, 2.789, 10.492], [-7.825, 0.433, 12.161], [-4.757, 0.626, 12.225], [-9.01, 3.031, 12.528], [-1.734, 0.328, 12.777], [-5.827, 3.102, 13.027], [-1.377, 3.052, 14.401], [-3.743, 1.792, 14.515], [-3.776, 4.411, 14.509], [-6.13, 0.496, 14.604], [-8.622, 1.744, 14.712], [-8.552, 4.332, 14.73], [-1.359, 0.479, 16.098], [-6.183, 3.083, 16.245], [-7.668, 0.5, 16.778], [-2.908, 3.108, 16.677], [-9.323, 3.08, 17.286], [-4.458, 0.501, 17.212], [-6.838, 1.789, 18.884], [-2.06, 4.392, 18.893], [-6.851, 4.383, 18.877], [-2.066, 1.791, 18.882], [-9.25, 0.496, 18.895], [-4.449, 3.095, 18.874], [-9.235, 3.1, 20.551], [-4.384, 0.493, 20.472], [-6.059, 3.106, 21.013], [-1.173, 0.504, 21.105], [-7.518, 0.498, 21.488], [-2.779, 3.089, 21.604]]}, "structure_relaxed_in_r2scan": {"lattice_angstrom": [[0.0, 5.194, 0.0], [-9.565, 0.0, 0.0], [-3.815, 0.198, 37.645]], "species": ["Rh", "Rh", "Rh", "Rh", "Rh", "Rh", "Y", "Y", "Rh", "Y", "Rh", "Y", "N", "Ga", "Ga", "N", "Ga", "Ga", "Ga", "N", "N", "N", "N", "Ga", "N", "N", "Ga", "Ga", "Ga", "Ga", "N", "N", "Ga", "N", "Ga", "N", "Ga", "N", "Ga", "N", "Ga", "N", "Ga", "N", "Ga", "N", "Ga", "N", "Ga", "N", "Ga", "N", "Ga", "N", "Ga", "N", "Ga", "N", "Ga", "N", "Ga", "N", "Ga", "N", "Ga", "N", "Ga", "N", "Ga", "N", "Ga", "N", "Ga", "N", "Ga", "N", "Ga", "N", "Ga", "N", "Ga", "N", "N", "Ga", "Ga", "Ga", "N", "N", "N", "Ga", "N", "Ga", "Ga", "N", "N", "Ga", "N", "Ga", "N", "Ga", "Ga", "N", "N", "Ga", "N", "Y", "Y", "Rh", "Rh", "Y", "Y", "Rh", "Rh", "Rh", "Rh", "Rh", "Rh", "Y", "Y", "Rh", "Rh", "Y", "Y", "Rh", "Rh", "Rh", "Rh", "Rh", "Rh", "Y", "Y", "Rh", "Rh", "Y", "Y"], "cartesian_positions_angstrom": [[-1.294, 1.592, -14.627], [-1.296, 4.223, -14.597], [-6.135, 4.188, -14.472], [-6.122, 1.611, -14.474], [-3.765, 2.904, -14.476], [-8.512, 0.291, -14.413], [-4.058, 0.287, -12.983], [-8.21, 2.853, -12.753], [-0.726, 0.352, -12.449], [-2.062, 2.89, -12.026], [-4.856, 3.055, -11.382], [-7.996, 0.188, -10.496], [-7.977, 2.971, -10.44], [-1.586, 5.253, -10.111], [-4.747, 5.254, -10.11], [-1.594, 3.294, -9.927], [-6.331, 2.622, -9.315], [-3.275, 2.626, -9.236], [-9.556, 2.6, -9.19], [-3.184, 0.667, -9.152], [-6.294, 0.671, -9.146], [-0.025, 0.664, -9.093], [-6.38, 3.246, -7.435], [-6.368, 5.203, -7.342], [-3.228, 3.245, -7.371], [-9.536, 3.243, -7.346], [-9.563, 5.192, -7.312], [-3.188, 5.198, -7.331], [-1.601, 2.599, -6.467], [-7.955, 2.595, -6.449], [-7.955, 0.644, -6.42], [-1.6, 0.644, -6.414], [-4.801, 2.597, -6.451], [-4.783, 0.645, -6.415], [-4.783, 0.0, -4.59], [-4.79, 3.238, -4.606], [-1.597, 0.0, -4.59], [-1.596, 3.238, -4.612], [-7.967, 0.0, -4.591], [-7.964, 3.239, -4.605], [-6.377, 2.599, -3.682], [-6.377, 0.642, -3.682], [-3.188, 2.599, -3.682], [-3.188, 0.642, -3.682], [0.0, 2.599, -3.682], [0.0, 0.642, -3.682], [-3.188, 0.002, -1.841], [-3.188, 3.239, -1.841], [0.0, 0.002, -1.841], [0.0, 3.239, -1.841], [-6.377, 0.002, -1.841], [-6.377, 3.239, -1.841], [-4.783, 2.599, -0.92], [-4.783, 0.642, -0.92], [-1.594, 2.599, -0.92], [-1.594, 0.642, -0.92], [-7.971, 2.599, -0.92], [-7.971, 0.642, -0.92], [-1.594, 0.002, 0.92], [-1.594, 3.239, 0.92], [-7.971, 0.002, 0.92], [-7.971, 3.239, 0.92], [-4.783, 0.002, 0.92], [-4.783, 3.239, 0.92], [-3.188, 2.599, 1.841], [-3.188, 0.642, 1.841], [0.0, 2.599, 1.841], [0.0, 0.642, 1.841], [-6.377, 2.599, 1.841], [-6.377, 0.642, 1.841], [0.0, 0.002, 3.682], [0.0, 3.239, 3.682], [-6.377, 0.002, 3.682], [-6.377, 3.239, 3.682], [-3.188, 0.002, 3.682], [-3.188, 3.239, 3.682], [-1.599, 2.597, 4.594], [-1.598, 0.642, 4.602], [-7.968, 2.596, 4.584], [-7.974, 0.643, 4.597], [-4.782, 2.596, 4.599], [-4.776, 0.639, 4.607], [-7.964, 3.244, 6.41], [-7.982, 5.198, 6.439], [-1.604, 5.194, 6.443], [-4.762, 5.187, 6.449], [-1.61, 3.241, 6.431], [-4.78, 3.23, 6.442], [-6.366, 0.639, 7.324], [-9.561, 2.602, 7.314], [-0.024, 0.654, 7.352], [-6.392, 2.59, 7.335], [-3.185, 2.589, 7.364], [-3.174, 0.632, 7.416], [-9.502, 3.29, 9.08], [-6.386, 5.194, 9.158], [-3.254, 3.236, 9.203], [0.004, 5.231, 9.21], [-6.392, 3.252, 9.198], [-3.165, 5.182, 9.284], [-4.821, 2.498, 9.976], [-7.951, 0.708, 9.98], [-4.8, 0.611, 10.087], [-7.995, 2.689, 10.182], [-1.585, 0.394, 10.426], [-1.479, 2.814, 10.511], [-7.784, 0.457, 12.155], [-4.806, 0.729, 12.167], [-8.965, 3.057, 12.522], [-1.7, 0.353, 12.783], [-5.816, 3.11, 13.037], [-1.354, 3.078, 14.426], [-3.744, 1.808, 14.566], [-3.749, 4.423, 14.51], [-6.134, 0.516, 14.652], [-8.585, 1.802, 14.738], [-8.58, 4.364, 14.742], [-1.363, 0.506, 16.105], [-6.166, 3.109, 16.25], [-7.706, 0.513, 16.785], [-2.907, 3.126, 16.666], [-9.314, 3.104, 17.308], [-4.456, 0.516, 17.202], [-6.84, 1.81, 18.876], [-2.06, 4.412, 18.872], [-6.845, 4.403, 18.876], [-2.058, 1.815, 18.861], [-9.244, 0.509, 18.904], [-4.448, 3.108, 18.852], [-9.227, 3.108, 20.532], [-4.383, 0.512, 20.431], [-6.005, 3.116, 21.002], [-1.214, 0.516, 21.057], [-7.515, 0.51, 21.49], [-2.768, 3.105, 21.594]]}}], "notes_on_the_results": {"notes": ["the search could add or remove atoms at the chemical potentials given, as if from a reservoir, and the interface energy includes what that gained; had the two crystals been their only source, with pure elements left over, the same cells would give 1.58 J/m², or less if those elements reacted in turn"]}, "run_times": ["structure search with the learned potential PET-MAD (135 atoms): 951 s on 16 vCPUs (AMD EPYC).", "r²SCAN relaxation in our DFT code (135 atoms): 326 s on 16 vCPUs (AMD EPYC).", "r²SCAN single point in our DFT code (135 atoms): 913 s on 16 vCPUs (AMD EPYC)."]}